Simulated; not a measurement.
{"formula": "ZrF4", "space_group": "P2_1/c", "property": "relaxed structure and formation energy", "method": {"name": "r²SCAN", "program": "dft", "known_error": "On oxides and halides in our tests, it missed measured formation enthalpies by 0.07 eV per atom and volumes by 1% on average. Its competing phases and elements may have used one too. Put on one zero, their energies agreed within 0.13 meV per atom in nine of ten, but about one magnetic run in fifty ended in another state."}, "notes": ["A learned potential took the relaxation's first steps, and DFT finished it. No distortion of lower symmetry was looked for, except any that an order of spins or orbitals brings, so the crystal may be unstable against one.", "The hull is built from a list of measured and predicted phases of these elements, in the same method. Most of those were relaxed by a learned potential and then loosely by DFT, which in a few left the potential's cell as it was.", "In our tests the cohesive energies of 22 transition metals missed by 0.4 eV per atom on average, and a compound carries its elements' errors in proportion.", "A label such as F1 counts that element's sites, in the structure's order.", "The measured crystal that matches it was made under high pressure, and may be only metastable at normal pressure.", "The formation energy is relative to ω-Zr (lower in r²SCAN than its usual form) and F₂ molecules.", "The gap of a halide in r²SCAN is typically 25 to 35% too narrow, by our tests."], "structure": {"cell": {"a": 5.589, "b": 5.602, "c": 7.98, "beta": 105.91}, "sites": [["Zr", "4e", 0.2117, 0.1666, 0.1698], ["F", "4e", 0.0053, 0.0399, 0.7086], ["F", "4e", 0.1414, 0.6578, 0.5213], ["F", "4e", 0.3131, 0.2405, 0.4522], ["F", "4e", 0.4827, 0.0423, 0.7348]], "relaxed_in": "r²SCAN", "before_relaxation": {"source": "a measured one from the Crystallography Open Database", "space_group": "P2_1/c", "cell": {"a": 5.554, "b": 5.639, "c": 7.973, "beta": 105.98}, "sites": [["Zr", "4e", 0.2124, 0.1663, 0.1705], ["F", "4e", 0.0054, 0.042, 0.709], ["F", "4e", 0.1417, 0.6578, 0.5205], ["F", "4e", 0.3135, 0.2386, 0.4524], ["F", "4e", 0.4827, 0.0438, 0.7347]]}}, "values": {"formation_energy_eV_per_atom": -4.045, "energy_above_hull_meV_per_atom": 0, "cohesive_energy_eV_per_atom": 5.89, "band_gap_eV": 6.31, "gap_is_direct": false, "least_direct_gap_eV": 6.32, "density_g_per_cm3": 4.62, "volume_Å3_per_atom": 12.01, "magnetic_order": "none", "dimensions_of_bonding": 3, "is_polar": false, "nearest_neighbours_Å": {"Zr–F": 2.04}, "neighbours": {"Zr": "8 F at 2.04 to 2.21 Å", "F1": "2 Zr at 2.08 and 2.10 Å (157° apart)", "F2": "2 Zr at 2.14 and 2.15 Å (114° apart)", "F3": "2 Zr at 2.04 and 2.21 Å (150° apart)", "F4": "2 Zr at 2.04 and 2.19 Å (166° apart)"}, "shortest_distances_of_other_pairs_Å": {"Zr–Zr": 3.59}, "lowest_mixture_of_other_formulas": [{"formula": "ZrF3", "space_group": "Cmmm", "share_of_atoms": 0.8, "formation_energy_eV_per_atom": -3.587, "structure_is_by_analogy": true}, {"formula": "F2", "space_group": "C2/c", "share_of_atoms": 0.2, "formation_energy_eV_per_atom": -0.048, "structure_is_from": "the Materials Project"}], "energy_above_that_mixture_meV_per_atom": -1166}, "measured": ["Measured at an unlisted temperature: a = 5.554 Å, b = 5.639 Å, c = 7.973 Å and β = 105.98° (Laval, Acta Crystallographica C, 2014; COD 2019609). That crystal was made under high pressure. The relaxed volume is 0.1% larger. In the measured cell, the relaxed fractional coordinates put every atom within 0.02 Å of its measured place.", "Measured on ZrF4 (C2/c): cohesive energy 5.85 eV per atom (heats of formation).", "Measured on ZrF4 (C2/c): density 4.6 g/cm³ (289 K).", "Measured on ZrF4 (monoclinic, C2/c): density 4.6 g/cm³ (single crystal).", "Measured on ZrF4 (C2/c): density 4.5 g/cm³.", "Measured on ZrF4 (C2/c): formation enthalpy -1911 kJ/mol (298 K, fluorine bomb calorimetry).", "Measured on ZrF4 (C2/c): formation enthalpy -1912.5 kJ/mol (298 K).", "Measured on ZrF4 (β, monoclinic, C2/c): formation enthalpy -456.8 kcal/mol (single crystal, 298.15 K).", "Measured on ZrF4 (P42/m): volume 12.04 Å³/atom (293 K, diffraction)."], "notes_on_the_results": {"notes": ["Through its 8 F, Zr shares an edge with 1 Zr, and corners with 6 Zr.", "Another structure of this formula, a measured one (COD 2108041) in space group P4_2/m, lies 1 meV per atom above the crystal, which counts as a tie, and has nearly the same volume.", "The relaxed crystal is itself among the listed phases, one from the Materials Project, and the Materials Project or the COD lists a sample in its space group.", "No moments survive from a start with parallel spins.", "The band gap is indirect, from a point near k = (0.24, 0.28, 0.07) to Γ. The least direct gap lies at Γ. Here k is in the reciprocal axes of the conventional cell."]}, "run_times": {"relaxation_and_ground_state": ["The learned potential PET-MAD, first guess at the structure, which DFT may not use (20 atoms): 15 s on 4 vCPUs (Intel Xeon).", "r²SCAN single point (20 atoms, 40 k-points, spin-polarised): 10 s on 4 vCPUs (AMD EPYC).", "r²SCAN single point (20 atoms, 180 k-points): 7 s on 16 vCPUs (AMD EPYC).", "r²SCAN relaxation (20 atoms, 40 k-points, 5 steps): 8 s on 16 vCPUs (AMD EPYC).", "r²SCAN single point with band energies, 2 runs (20 atoms, 40 k-points): 10 s (bands at 92 k-points) and 10 s (bands at 54 k-points) on 16 vCPUs (AMD EPYC).", "Together these used 11 vCPU-minutes."]}}